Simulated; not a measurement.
{"formula": "C25H20N2O8", "space_group": "P1", "property": "effective masses", "method": {"name": "r²SCAN+rVV10 without spin–orbit coupling or phonons, as the bare bands' conductivity masses, averaged over each edge's carriers at 300 K", "program": "The DFT code and BoltzTraP2 26.3.1"}, "notes": ["A carrier's mass is the harmonic mean over directions.", "The distance to the next band is the least at one k-point, among the states within 0.1 eV of the edge.", "Values are capped at 50 mₑ. A heavier mass is only rough, and the interpolation's noise can make it far too light.", "Coordinates of k are in the reciprocal axes of the conventional cell."], "caution": "The crystal's structure or ground state is in some doubt; see the notes after the results.", "values": {"electron_mass_mₑ": 8.3, "electron_masses_by_direction_mₑ": {"along b": 3.4, "at 2° from a": 18, "at 2° from the normal to the ab plane": "over 50"}, "electron_density_of_states_mass_mₑ": 8.0, "effective_density_of_conduction_states_at_300_K_per_cm3": 5.7e+20, "conduction_bottom_at": "zone-boundary point k = (0, 0, 0.5)", "distance_to_the_next_conduction_band_eV": 0.03, "hole_mass_mₑ": 3.5, "hole_masses_by_direction_mₑ": {"along a": 1.4, "along b": 6.2, "normal to the ab plane": "over 50"}, "hole_density_of_states_mass_mₑ": 4.4, "effective_density_of_valence_states_at_300_K_per_cm3": 2.3e+20, "valence_top_at": "zone-boundary point k = (0, 0, 0.5)", "distance_to_the_next_valence_band_eV": 0.3}, "structure": {"cell": {"a": 6.321, "b": 7.002, "c": 12.116, "alpha": 98.79, "beta": 99.58, "gamma": 91.02}, "sites": [["C", "1a", 0, 0, 0], ["C", "1a", 0.0231, 0.4841, 0.5055], ["C", "1a", 0.0288, 0.5337, 0.3128], ["C", "1a", 0.0189, 0.2007, 0.0202], ["C", "1a", 0.1221, 0.5618, 0.4269], ["C", "1a", 0.3518, 0.0601, 0.4687], ["C", "1a", 0.3751, 0.0717, 0.6685], ["C", "1a", 0.411, 0.958, 0.7638], ["C", "1a", 0.4122, 0.7565, 0.7464], ["C", "1a", 0.4396, 0.6575, 0.8381], ["C", "1a", 0.4451, 0.0614, 0.8738], ["C", "1a", 0.4704, 0.7637, 0.9464], ["C", "1a", 0.477, 0.9649, 0.9661], ["C", "1a", 0.5425, 0.2105, 0.3333], ["C", "1a", 0.5698, 0.1125, 0.4414], ["C", "1a", 0.7021, 0.9328, 0.4238], ["C", "1a", 0.6956, 0.2738, 0.5312], ["C", "1a", 0.742, 0.3404, 0.3521], ["C", "1a", 0.8345, 0.3728, 0.4665], ["C", "1a", 0.8369, 0.4241, 0.2747], ["C", "1a", 0.8614, 0.3059, 0.7241], ["C", "1a", 0.9173, 0.9924, 0.8005], ["C", "1a", 0.9255, 0.1946, 0.8185], ["C", "1a", 0.9527, 0.8935, 0.8918], ["C", "1a", 0.9792, 0.2976, 0.928], ["H", "1a", 0.0611, 0.2772, 0.1059], ["H", "1a", 0.093, 0.5057, 0.5945], ["H", "1a", 0.1051, 0.5987, 0.253], ["H", "1a", 0.2727, 0.6454, 0.4548], ["H", "1a", 0.2632, 0.9544, 0.4004], ["H", "1a", 0.2566, 0.1868, 0.4834], ["H", "1a", 0.3918, 0.6767, 0.6613], ["H", "1a", 0.3979, 0.2954, 0.3272], ["H", "1a", 0.4364, 0.5014, 0.8248], ["H", "1a", 0.446, 0.2175, 0.8866], ["H", "1a", 0.5037, 0.043, 0.0518], ["H", "1a", 0.5253, 0.103, 0.2566], ["H", "1a", 0.5854, 0.3751, 0.5669], ["H", "1a", 0.6155, 0.8267, 0.3549], ["H", "1a", 0.7352, 0.8652, 0.4998], ["H", "1a", 0.763, 0.405, 0.186], ["H", "1a", 0.8554, 0.9696, 0.4002], ["H", "1a", 0.878, 0.912, 0.7155], ["H", "1a", 0.9408, 0.7374, 0.8782], ["H", "1a", 0.9863, 0.4539, 0.9407], ["O", "1a", 0.0022, 0.7184, 0.0771], ["O", "1a", 0.0832, 0.9884, 0.192], ["O", "1a", 0.3493, 0.2449, 0.6828], ["O", "1a", 0.3757, 0.9634, 0.5682], ["O", "1a", 0.4889, 0.4832, 0.0262], ["O", "1a", 0.5131, 0.7572, 0.1388], ["O", "1a", 0.8096, 0.1894, 0.6244], ["O", "1a", 0.8481, 0.4803, 0.7368], ["N", "1a", 0.0313, 0.8955, 0.097], ["N", "1a", 0.4933, 0.6606, 0.0442]], "relaxed_in": "r²SCAN+rVV10", "starting_structure": "a measured one from the Crystallography Open Database"}, "ground_state": {"method": "r²SCAN+rVV10", "program": "dft", "energy_above_hull_meV_per_atom": 331, "magnetic_order": "none"}, "notes_on_the_results": {"notes": ["Electrons, whose edge lies at the zone-boundary point k = (0, 0, 0.5): 3.36 mₑ along b, 17.8 at 2° from a and 170 at 2° from the normal to the ab plane, with a harmonic mean of 8.35. Their density-of-states mass, with all bands and valleys, is 8.00 mₑ. At the edge's own wavevector, the next band lies 0.26 eV higher. Among the states within 0.1 eV of the edge, that vertical distance falls to about 0.03 eV.", "Holes, whose edge lies at the zone-boundary point k = (0, 0, 0.5): 1.45 mₑ along a, 6.25 along b and 6700 normal to the ab plane, with a harmonic mean of 3.52. Their density-of-states mass, with all bands and valleys, is 4.36 mₑ. At the edge's own wavevector, the next band lies 0.42 eV lower. Among the states within 0.1 eV of the edge, that vertical distance falls to about 0.30 eV.", "The remaining notes are on the crystal's structure and ground state.", "Its volume ends 8% smaller than in the measured structure from which it began. The calculation leaves out thermal and zero-point expansion.", "In our tests on crystals of molecules, so narrow a gap in r²SCAN+rVV10 was typically 25 to 40% narrower than HSE06's, which may itself be too narrow."], "on_the_method": {"known_error": "We have no test on crystals of molecules or on bands as narrow as its electrons' and holes', whose masses depend strongly on the functional, and whose real carriers often hop as small polarons."}}, "run_times": {"this_property": ["r²SCAN+rVV10 single point with band energies, 6 runs (55 atoms, 24 k-points): from 13 s (bands at 1 k-point) to 82 s (bands at 289 k-points) on 16 vCPUs, summing to 4.6 min.", "BoltzTraP2, band interpolation and Boltzmann transport (55 atoms, 4 bands, 525 irreducible k-points): 6 s on 4 vCPUs (AMD EPYC).", "Together these used 74 vCPU-minutes."]}}